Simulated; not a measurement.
{"material": "amorphous Zn₇₉Ge₂₁ oxide", "nominal_atomic_percent": {"Ge": 9.5, "O": 54.75, "Zn": 35.75}, "how_its_cells_were_made": "The learned potential PET-MAD-S 1.6 cooled 6 melts of about 100 atoms (starting temperature 2800 to 3800 K) at 62 to 84 K/ps, with its pressure corrected to DFT's, to 45% of their starting temperature, and then to 300 K in a few ps. VASP, in r²SCAN+rVV10 without spin, then relaxed each glass's atoms and volume at 0 K. Springs kept the hot anions from pairing. So fast a quench leaves more disorder than a real glass has, and the composition may really crystallise or unmix.", "cell": "Number 6 of 6. One cell's values scatter about the glass's.", "atoms_in_the_cell": {"Ge": 10, "O": 56, "Zn": 36}, "structure": {"method": "A learned potential's quench, last relaxed in r²SCAN+rVV10 by our DFT code.", "cubic_cell_side_angstrom": 10.797, "positions_angstrom": {"Ge": [[10.4, 5.79, 5.44], [3.81, 4.73, 3.4], [2.0, 3.98, 6.0], [7.26, 0.27, 10.35], [0.37, 7.45, 10.23], [10.53, 3.0, 0.48], [5.64, 2.48, 0.79], [5.69, 5.27, 10.18], [7.3, 4.44, 7.59], [6.14, 9.82, 4.65]], "O": [[1.44, 3.11, 0.77], [2.74, 7.97, 3.85], [0.97, 5.44, 6.56], [2.09, 0.7, 2.41], [0.54, 6.93, 1.22], [4.73, 6.71, 10.05], [2.8, 5.28, 2.08], [5.78, 4.62, 8.55], [7.88, 9.9, 4.26], [5.94, 9.97, 9.96], [7.72, 10.76, 1.22], [9.37, 4.38, 5.64], [7.05, 2.18, 5.0], [5.58, 8.18, 4.53], [9.55, 1.68, 3.61], [7.2, 5.44, 0.23], [1.3, 3.13, 4.62], [10.08, 3.16, 9.55], [10.73, 5.78, 9.79], [7.91, 5.65, 3.65], [5.91, 10.54, 6.22], [2.41, 0.48, 5.48], [8.47, 5.46, 8.32], [8.53, 0.29, 9.16], [9.84, 8.11, 8.83], [4.01, 6.78, 7.11], [2.71, 1.13, 9.55], [0.09, 9.15, 0.1], [5.19, 0.05, 3.56], [6.92, 7.64, 6.82], [4.74, 1.54, 7.86], [1.87, 7.72, 9.34], [4.41, 1.29, 1.02], [6.25, 7.83, 1.68], [0.11, 9.69, 3.63], [2.63, 4.57, 9.25], [10.07, 1.4, 1.0], [1.21, 2.93, 7.34], [9.53, 4.25, 1.24], [9.82, 1.3, 6.41], [4.05, 2.99, 3.51], [4.01, 9.58, 7.98], [5.2, 5.76, 3.32], [7.67, 2.77, 7.65], [0.56, 10.33, 8.02], [9.64, 7.36, 5.9], [9.09, 7.87, 2.5], [4.82, 4.0, 0.33], [6.7, 1.96, 10.29], [6.55, 4.88, 6.04], [3.58, 3.56, 6.66], [0.18, 6.01, 3.83], [1.66, 8.51, 6.32], [2.95, 5.25, 4.87], [3.7, 8.83, 1.36], [6.71, 2.71, 2.17]], "Zn": [[3.85, 10.5, 2.13], [8.53, 0.78, 5.05], [5.13, 8.43, 0.16], [3.15, 6.41, 8.81], [9.65, 5.9, 2.37], [6.82, 6.7, 5.06], [0.15, 0.67, 2.69], [2.39, 1.42, 0.57], [2.79, 7.12, 5.63], [3.96, 0.24, 6.6], [0.69, 4.39, 8.63], [7.67, 9.02, 1.99], [5.28, 8.34, 7.35], [5.67, 1.94, 3.69], [1.8, 9.54, 4.64], [4.7, 5.07, 6.69], [9.4, 8.53, 4.32], [10.27, 2.74, 5.11], [6.29, 1.7, 6.8], [10.11, 10.11, 9.49], [4.41, 0.24, 9.34], [8.97, 5.06, 10.22], [2.18, 9.31, 8.26], [4.5, 7.79, 2.86], [6.8, 6.01, 2.11], [1.72, 6.77, 2.75], [2.64, 4.57, 0.34], [0.96, 1.0, 6.86], [7.67, 3.98, 4.55], [9.3, 1.91, 8.23], [0.0, 8.74, 1.94], [8.39, 1.71, 2.05], [0.01, 8.49, 7.18], [2.54, 1.79, 3.95], [8.41, 7.36, 7.86], [3.17, 2.71, 8.44]]}}, "density": {"method": "The volume that VASP's r²SCAN+rVV10 gave after the learned potential's quench.", "known_error": "It was 4% from the measured density (root mean square) in 45 oxide glasses and dense films.", "g_per_cm3": 5.24}, "thermal_conductivity": {"method": "Calculated by the harmonic theory of Allen and Feldman, in r²SCAN+rVV10 without spin, by our plane-wave PAW DFT code. That relaxed the cell's atoms again at its volume, to 0.003 eV/Å, and found its force constants by perturbation theory, at 500 eV and Γ. They were interpolated to 4×4×4 wavevectors, with the long-ranged forces of the Born charges. A mode's diffusivity sums its couplings to the others by the heat flux, and we gave that sum's delta function a Gaussian's standard deviation of 0.94 meV, which is four spacings of the lower half of the modes. The modes have Bose–Einstein statistics, and the structure is frozen at every temperature. Anharmonicity, the long free paths of sound waves, any electrons' heat and a film's interfaces are left out.", "known_error": "It usually reads low, and it failed its check on films. For about 55 bulk oxide glasses at room temperature, it gave a median 0.8 of the measured value, and 0.65 to 1.1 for eight in ten. About a quarter of those were measured as diffusivities, which we multiplied by our own heat capacities. For 19 oxide and nitride films the median was 0.8 too, but that range was 0.5 to 1.6, and it predicted the changes between one laboratory's films no better than assuming none. In–Zn and In–Ga–Zn oxides read 0.45 to 0.75, and no oxide of Hf or Zr could be checked. Other temperatures are nearly unchecked, and the cold values can be much lower still, as Si₃N₄'s was at 100 K.", "at_300_k_w_per_m_k": 0.712, "along_x_y_and_z_at_300_k_w_per_m_k": [0.751, 0.69, 0.696], "by_temperature_w_per_m_k": {"100 K": 0.438, "150 K": 0.555, "200 K": 0.629, "250 K": 0.678, "300 K": 0.712, "400 K": 0.753, "500 K": 0.776, "600 K": 0.789}}, "dielectric_response": {"method": "Perturbation theory in r²SCAN+rVV10 by our DFT code, on a shifted 2×2×2 mesh, with the ions' part from the harmonic modes at Γ. One soft mode can dominate that part in a cell.", "known_error": "These weren't themselves checked against measurements. In 356 oxide cells both constants were a median 2% above those of a method in VASP, whose static constant erred by about 25% against measured oxides. That one was 1.6 to 1.8 times too high for five of nine films with much La or Zr, and only 0.4 to 0.6 of the four highest measured constants, those of Nb₂O₅, SrTa₂O₆, LaLuO₃ and a bismuth borate.", "electronic_dielectric_constant": 3.84, "static_dielectric_constant": 10.8, "mean_born_charges_e": {"Ge": 3.3, "O": -1.93, "Zn": 2.09}}, "run_times": ["r²SCAN+rVV10 relaxation, perturbation theory with a field and Allen–Feldman sums in our DFT code (102 atoms): 696 s on 16 vCPUs (AMD EPYC)."]}